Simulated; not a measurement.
{"material": "amorphous Zr₅₁Hf₂₆Ta₂₃ oxide", "family": "amorphous high-κ oxides", "design": {"base": "Zr", "second": "Ta", "second_percent": 23, "third": "Hf", "third_percent": 26, "fourth": null, "fourth_percent": 0, "nitrogen": 0}, "nominal_atomic_percent": {"Hf": 8.35, "O": 67.9, "Ta": 7.38, "Zr": 16.37}, "method": "One cell of this glass, which learned potentials quenched from the melt and DFT then relaxed. One cell's values scatter about the glass's. Springs kept the hot anions from pairing. So fast a quench leaves more disorder than a real glass has, and the composition may really crystallise or unmix. VASP then calculated the cells in r²SCAN+rVV10 at one k-point, without spin. A cell counts as relaxed if no force is over 0.15 eV/Å. A learned potential proposes how the ions follow a strain or a field, and directions in which it slides are pinned. That can leave one cell's modulus a fifth too high. The moduli are Voigt's averages, an upper bound. Neighbours are counted within 1.32 times the cation's usual distance to its three nearest anions, and their means are over the cations. The mean bond length averages each kind of bond's median. The formation energy is from the elements' crystals and molecules, whose runs had their own cutoff and k-meshes, with no correction. The electrons' responses are plain r²SCAN's. The spectrum is of independent electrons on a finer mesh, with the empty bands raised by HSE06's shift. Tauc's line is fitted where α is 30,000 to 200,000 per cm, and no gap is given where it ends well below the cells' lowest transitions. The index is at 633 nm, from ε∞ in a finite field, with that spectrum's dispersion.", "check_against_measurements": {"summary": "Against measurements on dense films and bulk glasses of oxides and oxynitrides, this method's mean error, and its root-mean-square error in a change, were: density 1% low and 5% (45 cases); Young's modulus 18% low and 21% (29 cases); index 1% high and 3% (34 cases); dielectric constant κ 3% low and 37% (76 cases); Tauc gap 13% low and 23% (31 cases, and 1 with no value). Over amorphous materials of all sorts, they were 1% high and 2% for 50 bond lengths, and 1% high and 13% for 53 coordination numbers. No formation energy or thermal conductivity was compared.", "properties": {"density": {"bar": "met", "least_change_taken_as_resolved": "12%"}, "Young's modulus": {"bar": "missed, with an error in a change of 21% (23% among films), against a bar of 11% and 64% for predicting no change", "least_change_taken_as_resolved": "26%"}, "refractive index": {"bar": "missed, with an error in a change of 4.1% among films, against a bar of 3.5% and 19% for predicting no change", "least_change_taken_as_resolved": "7%"}, "dielectric constant κ": {"bar": "missed, with an error in a change of 37% (45% among films), against a bar of 15% and 90% for predicting no change", "least_change_taken_as_resolved": "57%"}, "Tauc gap": {"bar": "missed, with an error in a change of 23%, against a bar of 9% and 39% for predicting no change", "least_change_taken_as_resolved": "26%"}, "mean bond length": {"bar": "missed, with an error in a change of 2.7% among films, against a bar of 2% and 22% for predicting no change", "least_change_taken_as_resolved": "4%"}, "mean coordination number": {"bar": "missed, with an error in a change of 13% (15% among films), against a bar of 10% and 69% for predicting no change", "least_change_taken_as_resolved": "17%"}}}, "known_limit": "In the comparison with measurements, five of nine films with much La or Zr had a calculated κ of 1.6 to 1.8 times the measured one, though two of LaLuO₃ had a third too little. So a rise in κ that comes from adding either may not be real.", "atoms_in_the_cell": {"Hf": 8, "O": 68, "Ta": 8, "Zr": 16}, "density_g_per_cm3": 7.266, "youngs_modulus_gpa": 131.032, "mean_coordination": 6.406, "mean_bond_length_angstrom": 2.095, "formation_energy_ev_per_atom": -3.492, "static_dielectric_constant": 20.63, "refractive_index": 2.17, "tauc_gap_ev": 4.783, "bulk_modulus_gpa": 119.717, "shear_modulus_gpa": 49.724, "electronic_dielectric_constant": 4.541, "hse06_gap_between_levels_at_gamma_ev": 4.791, "failures": [], "structure_from_the_learned_potential": {"cubic_cell_side_angstrom": 10.76, "positions_angstrom": {"Hf": [[0.411, 7.218, 7.691], [4.231, 10.461, 10.701], [2.268, 9.518, 4.951], [2.252, 3.637, 7.78], [0.457, 2.352, 10.137], [2.396, 0.535, 2.173], [2.399, 2.124, 4.827], [4.842, 7.675, 9.284]], "O": [[2.351, 5.802, 4.026], [10.498, 7.277, 3.321], [10.096, 0.655, 9.482], [8.087, 8.572, 1.613], [1.491, 0.218, 6.099], [0.455, 1.589, 4.023], [4.129, 9.88, 6.17], [0.894, 6.794, 9.608], [8.459, 3.658, 6.986], [10.546, 3.942, 3.618], [8.586, 3.071, 2.277], [6.734, 2.931, 9.357], [4.338, 2.881, 4.152], [3.122, 0.426, 4.09], [4.905, 4.984, 2.897], [0.156, 3.675, 1.031], [1.499, 1.738, 8.488], [7.622, 5.684, 2.16], [8.394, 1.848, 0.015], [6.987, 7.581, 6.742], [4.303, 7.518, 7.296], [6.526, 9.921, 6.676], [1.614, 4.067, 9.673], [2.011, 7.23, 1.142], [6.3, 8.295, 4.127], [7.324, 5.225, 10.311], [1.083, 3.063, 6.173], [6.906, 0.145, 1.32], [5.246, 3.838, 0.447], [9.492, 1.309, 6.852], [6.117, 4.864, 7.482], [6.808, 4.456, 4.763], [2.254, 10.428, 0.319], [3.9, 1.596, 1.069], [10.523, 9.448, 0.8], [9.204, 6.869, 7.659], [4.797, 0.438, 8.879], [3.305, 8.858, 9.648], [9.163, 9.735, 4.428], [8.48, 1.838, 4.516], [6.377, 1.816, 6.582], [5.545, 8.962, 0.108], [9.833, 3.347, 9.157], [3.708, 1.843, 6.491], [9.253, 0.589, 2.215], [8.01, 6.58, 4.514], [4.357, 5.907, 9.8], [2.869, 4.75, 1.429], [9.061, 8.461, 9.792], [4.166, 9.993, 2.024], [3.53, 4.4, 6.268], [1.455, 7.937, 6.072], [1.591, 5.615, 7.303], [9.345, 9.564, 7.064], [5.149, 6.314, 5.231], [7.665, 10.443, 9.038], [5.292, 7.259, 2.193], [2.372, 2.593, 2.777], [4.08, 3.329, 8.622], [0.705, 1.315, 1.191], [6.854, 7.523, 9.275], [1.289, 9.664, 3.161], [3.648, 8.071, 4.551], [9.722, 5.175, 5.472], [6.647, 0.094, 3.946], [9.926, 6.126, 0.92], [0.815, 9.105, 8.518], [6.158, 2.593, 2.292]], "Ta": [[4.99, 0.595, 7.078], [10.428, 2.358, 2.454], [8.005, 8.697, 8.167], [6.321, 6.197, 3.603], [7.486, 1.34, 2.818], [5.383, 8.303, 5.83], [4.158, 3.28, 2.123], [5.425, 4.382, 9.251]], "Zr": [[8.19, 0.079, 5.634], [2.949, 6.34, 5.81], [1.102, 5.408, 0.37], [8.433, 2.142, 8.589], [8.217, 6.929, 0.278], [0.314, 0.131, 7.679], [10.09, 9.117, 2.803], [6.006, 9.256, 2.258], [1.344, 8.684, 10.494], [7.311, 3.527, 0.654], [9.457, 5.668, 3.343], [9.894, 3.133, 5.562], [5.369, 3.59, 5.827], [7.965, 5.628, 6.443], [3.359, 6.451, 2.484], [8.713, 10.452, 0.118]]}}, "structure_relaxed_by_dft": {"cubic_cell_side_angstrom": 10.742, "positions_angstrom": {"Hf": [[0.402, 7.197, 7.674], [4.219, 10.475, 10.703], [2.285, 9.491, 4.951], [2.241, 3.62, 7.784], [0.425, 2.36, 10.123], [2.379, 0.537, 2.2], [2.417, 2.129, 4.836], [4.818, 7.693, 9.264]], "O": [[2.334, 5.76, 4.029], [10.482, 7.243, 3.298], [10.087, 0.657, 9.468], [8.066, 8.551, 1.614], [1.507, 0.209, 6.098], [0.504, 1.531, 3.986], [4.15, 9.853, 6.113], [0.882, 6.78, 9.588], [8.415, 3.631, 6.962], [10.527, 3.901, 3.641], [8.567, 3.055, 2.29], [6.722, 2.95, 9.375], [4.346, 2.877, 4.152], [3.129, 0.427, 4.098], [4.876, 4.988, 2.9], [0.128, 3.679, 1.04], [1.495, 1.735, 8.487], [7.595, 5.601, 2.147], [8.413, 1.871, 0.029], [6.99, 7.561, 6.699], [4.298, 7.495, 7.276], [6.521, 9.876, 6.693], [1.602, 4.059, 9.668], [2.0, 7.233, 1.149], [6.298, 8.264, 4.105], [7.273, 5.264, 10.28], [1.074, 3.039, 6.17], [6.883, 0.164, 1.298], [5.236, 3.857, 0.463], [9.479, 1.293, 6.833], [6.102, 4.869, 7.473], [6.799, 4.439, 4.749], [2.251, 10.399, 0.358], [3.887, 1.601, 1.07], [10.503, 9.437, 0.785], [9.17, 6.86, 7.665], [4.794, 0.441, 8.873], [3.287, 8.881, 9.608], [9.156, 9.713, 4.403], [8.498, 1.815, 4.493], [6.397, 1.788, 6.577], [5.523, 8.957, 0.115], [9.797, 3.341, 9.111], [3.715, 1.832, 6.5], [9.239, 0.573, 2.201], [8.006, 6.557, 4.49], [4.346, 5.931, 9.811], [2.856, 4.754, 1.436], [9.029, 8.477, 9.765], [4.169, 10.0, 2.043], [3.512, 4.36, 6.245], [1.468, 7.917, 6.067], [1.585, 5.592, 7.301], [9.341, 9.535, 7.029], [5.153, 6.285, 5.218], [7.666, 10.481, 8.99], [5.285, 7.242, 2.174], [2.37, 2.604, 2.784], [4.068, 3.354, 8.627], [0.717, 1.318, 1.181], [6.82, 7.546, 9.22], [1.3, 9.631, 3.164], [3.637, 8.022, 4.508], [9.723, 5.169, 5.481], [6.631, 0.096, 3.948], [9.891, 6.123, 0.899], [0.804, 9.083, 8.493], [6.14, 2.605, 2.299]], "Ta": [[4.994, 0.576, 7.071], [10.416, 2.332, 2.459], [7.982, 8.707, 8.124], [6.314, 6.178, 3.575], [7.464, 1.338, 2.797], [5.378, 8.266, 5.805], [4.14, 3.29, 2.126], [5.422, 4.41, 9.253]], "Zr": [[8.178, 0.069, 5.61], [2.935, 6.308, 5.807], [1.095, 5.4, 0.372], [8.381, 2.122, 8.569], [8.206, 6.946, 0.246], [0.323, 0.139, 7.668], [10.087, 9.091, 2.779], [5.997, 9.237, 2.244], [1.357, 8.672, 10.464], [7.305, 3.573, 0.681], [9.448, 5.625, 3.342], [9.87, 3.11, 5.575], [5.376, 3.573, 5.829], [7.953, 5.619, 6.433], [3.343, 6.475, 2.503], [8.713, 10.463, 0.112]]}}, "run_times": ["melt and quench on the learned potential PET-MAD-S 1.6 (with VASP's single points, to correct its pressure), 6 runs (99 to 100 atoms): 6,389 to 7,839 s each on 4 vCPUs (AMD EPYC).", "r²SCAN+rVV10 relaxation in VASP, 6 runs (99 to 100 atoms): 456 to 2,098 s each on 16 vCPUs (AMD EPYC).", "r²SCAN response to a field in VASP, 4 runs (99 to 100 atoms): 1,961 to 2,355 s each on 16 vCPUs (AMD EPYC).", "r²SCAN+rVV10 force constants in VASP, 4 runs (99 to 100 atoms): 491 to 832 s each on 16 vCPUs (AMD EPYC, Intel Xeon).", "r²SCAN+rVV10 elastic constants in VASP, with no result: 1,057 s on 16 vCPUs (AMD EPYC).", "HSE06 levels in VASP, 4 runs (99 to 100 atoms): 148 to 359 s each on 16 vCPUs (AMD EPYC).", "r²SCAN optical spectrum in VASP, 4 runs (99 to 100 atoms): 478 to 1,017 s each on 16 vCPUs (AMD EPYC).", "r²SCAN+rVV10 elastic constants in VASP, 5 runs (99 to 100 atoms): 684 to 1,179 s each on 16 vCPUs (AMD EPYC, Intel Xeon)."]}